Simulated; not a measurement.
{"material": "amorphous SiO₂/largely crystalline HfO₂ with an oxide layer of La, at 3.6×10¹⁴ cations/cm²", "family": "thinner and thicker dipole layers between amorphous silica and largely crystalline hafnia", "design": {"dopant": "La", "codopant": null, "share": 50, "cations": 4}, "added_cations_1e14_per_cm2": {"La": 3.63}, "method": "Learned potentials made this structure. NEP89 quenched the two films, and PET-MAD relaxed them, and then, with every mass set to 25 u, melted the middle of the stack at 5000 K, held it at 3200 K for 4.5 ps, cooled it to 1400 K in 9 ps and then to 100 K, and relaxed it. r²SCAN at 500 eV (PAW, Γ point, dipole correction) then relaxed it for up to 12 steps, towards 0.12 eV/Å. Atoms tagged 0 stayed where the potentials put them, and those tagged 2 moved as one body. The undoped stacks' and crystalline oxides' values were calculated beforehand in the DFT code, with the same PAW files. A threshold shift is the vacuum step of a blank, which is the same stack with a layer of HfO₂, less this stack's. The blank's layer has as many cations as this one. What HSE06 adds to the blank is taken from a blank with eight. No cell was tested for whether bonds still join the silica to the hafnia.", "check_against_measurements": "At this dose the method failed its check. With La, Al and Y, mean shifts from the blank were 0.165 V off, where predicting no shift gives 0.166, though the three came out in the measured order. From the stack with no layer, which wasn't the check's zero, they were 0.05 V off. The measured values were interpolated or scaled from other doses, and the other elements and quantities are unchecked at this one. Measured with La alone, in other stacks: −55 mV for each 10¹⁴/cm² (Suarez-Segovia et al., IEEE Electron Device Letters), and −0.35 V from a cap of unknown dose (Sato et al., VLSI Symposium 2008).", "limits": "There is no silicon channel, gate metal or fixed charge, and the layer was put at the interface by hand. The potentials have no explicit long-range electrostatics. PET-MAD's energies favour large dipoles more than r²SCAN's do, so it probably exaggerates differences between layers. The slab's free faces can set its gap. The melt's height is fixed by an assumed volume for each oxide, which the added thickness mostly repeats.", "note": "This is one small glass. Its step scatters from glass to glass by 0.6 to 1.2 V, depending on the layer, so only the mean of many is a prediction. A state's shares are as the DFT code divides it among the atoms, and another division would give other shares.", "zero_of_the_shifts": "The blank only adds HfO₂ to HfO₂, which should shift nothing, yet its vacuum step lies 0.21 ± 0.05 V from that of the stack with no layer, for an unknown cause. So the zero of these shifts is unsure by about that much, and those from the blank were mostly more negative than the measured ones.", "threshold_shift_of_all_cells_V": {"mean": -0.358, "standard_error": 0.069, "cells": 128, "mean_from_the_stack_with_no_layer": -0.145}, "r2SCAN": {"vacuum_step_hafnia_less_silica_eV": -1.321, "slab_gap_eV": 4.183, "highest_filled_state_shares": {"Si": 0.02, "O": 0.94, "Hf": 0.01, "La": 0.03}, "lowest_empty_state_shares": {"Si": 0.0, "O": 0.41, "Hf": 0.59, "La": 0.01}, "threshold_shift_V": 0.389, "largest_force_left_eV_per_angstrom": 0.051, "dopants": {"La": {"effective_coordination_number": 5.15, "oxygen_bond_angstrom": 2.38, "share_of_its_oxygens_on_Si": 0.32, "share_of_its_oxygens_on_Hf": 0.63}}, "Si_O_Si_bridges": 45, "oxygens_on_one_Si": 6, "O_O_bonds": 0}, "structure_from_the_learned_potentials": {"cell_angstrom": [10.5, 10.5, 28.0], "elements": "Si O Si O O Si Si O Si O O O O Si O Si O O O O Si O Si O O Si Si Si O O O O Si O O Si O O O Si O O O Si O Si O O O O O O O Si Si O O O O O O O Si Si Si O Si O O Si O O O Hf O O O Hf Hf O Hf O O O O O O O O O O Hf O O O Hf O O O Hf O O O O O Hf O O O Hf O Hf O Hf Hf O Hf O O O O O Hf Hf O Hf Hf O O O Hf O Hf Hf O O Hf O O O Hf O Hf Hf O La La O La O O La O O", "tags": "0000110001101111111110100001111010101101010011010100110011100000000011001221112122121221222111111121221122212212212212111222111122122112212221111111111111", "positions_angstrom": [[4.75, 7.036, 8.65], [2.42, 5.132, 5.904], [0.911, 1.338, 6.169], [9.968, 1.146, 5.4], [8.391, 0.534, 11.939], [7.155, 5.505, 9.323], [4.015, 5.354, 6.282], [6.361, 6.863, 8.86], [9.177, 10.267, 5.833], [10.279, 8.058, 9.927], [5.795, 0.407, 11.844], [8.077, 5.046, 8.003], [2.357, 3.088, 12.824], [4.446, 0.725, 10.953], [6.004, 4.505, 10.067], [0.255, 8.18, 11.489], [3.379, 4.62, 10.1], [9.813, 7.119, 12.293], [4.594, 0.543, 9.352], [2.126, 8.866, 9.283], [1.888, 4.677, 9.456], [4.184, 5.686, 7.891], [2.981, 8.577, 10.63], [8.884, 2.545, 8.115], [4.571, 6.675, 5.494], [6.017, 2.934, 6.257], [1.333, 4.062, 6.498], [7.094, 1.348, 11.42], [1.87, 7.872, 11.638], [3.96, 2.395, 16.953], [3.435, 10.002, 11.333], [9.097, 10.41, 7.473], [0.874, 3.35, 12.154], [2.568, 8.235, 5.513], [4.371, 2.375, 11.03], [8.727, 3.839, 7.142], [0.062, 9.703, 12.002], [7.005, 1.415, 9.796], [7.56, 3.459, 6.052], [8.164, 6.802, 11.813], [10.188, 4.301, 6.504], [7.068, 2.707, 12.272], [1.618, 2.688, 5.663], [0.97, 7.788, 8.866], [1.44, 6.225, 9.114], [9.943, 0.593, 11.463], [4.386, 8.223, 7.59], [0.246, 1.842, 12.046], [6.209, 0.022, 7.509], [9.876, 0.697, 9.866], [0.701, 8.116, 7.331], [10.209, 9.089, 5.312], [0.983, 3.959, 10.615], [3.675, 3.598, 13.599], [6.171, 10.5, 5.879], [0.667, 1.459, 7.769], [8.223, 5.906, 10.456], [4.551, 4.526, 12.475], [4.143, 7.534, 10.115], [5.818, 1.536, 5.417], [7.659, 10.104, 5.303], [1.819, 3.884, 8.019], [4.148, 8.184, 5.967], [5.887, 1.155, 8.618], [1.2, 8.951, 6.027], [4.926, 4.071, 5.864], [9.696, 1.158, 8.359], [5.078, 9.391, 5.377], [0.011, 4.26, 13.121], [4.649, 4.012, 10.886], [1.77, 10.483, 6.039], [5.759, 2.565, 7.827], [4.243, 0.732, 18.843], [4.362, 2.473, 22.273], [0.361, 9.477, 20.685], [4.164, 4.291, 18.569], [7.998, 7.482, 15.222], [5.45, 9.495, 18.55], [7.028, 7.723, 21.17], [5.211, 8.044, 14.128], [4.364, 5.972, 22.272], [3.218, 0.724, 22.695], [9.672, 0.687, 18.706], [5.66, 7.722, 22.642], [3.344, 4.467, 14.939], [0.364, 5.975, 20.684], [5.612, 9.476, 20.686], [9.528, 7.692, 18.795], [0.409, 4.223, 22.639], [8.137, 2.473, 20.881], [8.14, 5.974, 20.879], [2.856, 0.7, 17.402], [6.753, 7.704, 19.025], [4.054, 6.194, 16.844], [6.71, 0.77, 18.98], [5.317, 6.054, 18.576], [1.545, 6.06, 16.938], [4.025, 9.507, 16.991], [8.468, 4.224, 22.692], [0.274, 6.077, 18.51], [5.609, 2.475, 20.686], [3.22, 7.724, 22.694], [9.244, 3.046, 17.619], [7.635, 5.912, 13.046], [0.358, 2.472, 20.682], [9.613, 2.472, 22.269], [3.217, 4.224, 22.697], [4.205, 7.772, 18.868], [5.659, 4.222, 22.642], [9.616, 9.472, 22.273], [1.637, 0.72, 19.025], [9.613, 5.972, 22.27], [0.412, 0.724, 22.641], [6.729, 2.654, 14.243], [1.776, 4.224, 21.169], [2.89, 9.474, 20.882], [2.856, 7.815, 17.378], [5.612, 5.973, 20.685], [6.537, 2.66, 16.859], [7.711, 4.209, 15.126], [1.282, 4.258, 18.944], [8.47, 0.725, 22.697], [4.364, 9.474, 22.271], [7.026, 0.724, 21.171], [6.742, 4.239, 19.007], [0.12, 9.431, 18.49], [8.059, 7.75, 17.25], [9.255, 5.762, 17.149], [2.887, 2.474, 20.884], [2.891, 5.972, 20.882], [5.34, 2.474, 18.521], [5.66, 0.725, 22.644], [1.776, 0.723, 21.167], [2.869, 4.218, 16.969], [4.763, 2.498, 14.083], [8.139, 9.474, 20.888], [1.778, 7.724, 21.168], [9.359, 9.287, 16.891], [8.469, 7.721, 22.696], [0.411, 7.725, 22.64], [7.026, 4.224, 21.168], [1.56, 7.701, 18.988], [7.766, 4.284, 17.206], [0.327, 2.373, 18.582], [1.564, 9.486, 17.042], [7.029, 9.205, 13.745], [5.632, 6.128, 14.729], [1.53, 2.446, 16.971], [9.521, 5.759, 14.463], [7.446, 0.946, 14.676], [6.718, 9.31, 17.01], [8.098, 0.761, 17.002], [6.624, 6.035, 17.035], [7.495, 8.231, 11.73]]}, "structure_after_r2SCAN": {"cell_angstrom": [10.5, 10.5, 28.0], "elements": "Si O Si O O Si Si O Si O O O O Si O Si O O O O Si O Si O O Si Si Si O O O O Si O O Si O O O Si O O O Si O Si O O O O O O O Si Si O O O O O O O Si Si Si O Si O O Si O O O Hf O O O Hf Hf O Hf O O O O O O O O O O Hf O O O Hf O O O Hf O O O O O Hf O O O Hf O Hf O Hf Hf O Hf O O O O O Hf Hf O Hf Hf O O O Hf O Hf Hf O O Hf O O O Hf O Hf Hf O La La O La O O La O O", "tags": "0000110001101111111110100001111010101101010011010100110011100000000011001221112122121221222111111121221122212212212212111222111122122112212221111111111111", "positions_angstrom": [[4.75, 7.036, 8.65], [2.42, 5.132, 5.904], [0.911, 1.338, 6.169], [9.968, 1.146, 5.4], [8.356, 0.569, 11.928], [7.164, 5.513, 9.308], [4.015, 5.354, 6.282], [6.361, 6.863, 8.86], [9.177, 10.267, 5.833], [10.283, 8.098, 9.914], [5.764, 0.424, 11.807], [8.077, 5.046, 8.003], [2.329, 3.081, 12.688], [4.418, 0.746, 10.916], [6.01, 4.52, 10.046], [0.254, 8.23, 11.471], [3.362, 4.642, 10.095], [9.797, 7.171, 12.256], [4.58, 0.542, 9.323], [2.13, 8.87, 9.264], [1.878, 4.689, 9.441], [4.184, 5.686, 7.891], [2.98, 8.599, 10.613], [8.884, 2.545, 8.115], [4.571, 6.675, 5.494], [6.017, 2.934, 6.257], [1.333, 4.062, 6.498], [7.06, 1.381, 11.408], [1.863, 7.907, 11.623], [3.88, 2.514, 16.757], [3.396, 10.038, 11.303], [9.097, 10.41, 7.473], [0.835, 3.377, 12.088], [2.568, 8.235, 5.513], [4.359, 2.392, 10.962], [8.727, 3.839, 7.142], [0.053, 9.745, 12.002], [7.004, 1.418, 9.784], [7.56, 3.459, 6.052], [8.162, 6.889, 11.711], [10.188, 4.301, 6.504], [6.985, 2.742, 12.24], [1.618, 2.688, 5.663], [0.97, 7.788, 8.866], [1.437, 6.234, 9.1], [9.905, 0.62, 11.454], [4.386, 8.223, 7.59], [0.172, 1.889, 12.026], [6.209, 0.022, 7.509], [9.866, 0.688, 9.859], [0.701, 8.116, 7.331], [10.209, 9.089, 5.312], [0.929, 3.979, 10.557], [3.613, 3.589, 13.499], [6.171, 10.5, 5.879], [0.667, 1.459, 7.769], [8.264, 5.947, 10.392], [4.551, 4.522, 12.431], [4.141, 7.545, 10.114], [5.818, 1.536, 5.417], [7.659, 10.104, 5.303], [1.819, 3.884, 8.019], [4.148, 8.184, 5.967], [5.887, 1.155, 8.618], [1.2, 8.951, 6.027], [4.926, 4.071, 5.864], [9.696, 1.158, 8.359], [5.078, 9.391, 5.377], [0.04, 4.315, 13.08], [4.65, 4.02, 10.837], [1.77, 10.483, 6.039], [5.759, 2.565, 7.827], [4.186, 0.812, 18.581], [4.309, 2.573, 22.016], [0.308, 9.576, 20.428], [4.111, 4.382, 18.378], [7.977, 7.573, 15.03], [5.39, 9.589, 18.289], [6.975, 7.823, 20.914], [5.131, 8.093, 13.965], [4.311, 6.072, 22.015], [3.166, 0.824, 22.438], [9.646, 0.772, 18.493], [5.608, 7.821, 22.386], [3.271, 4.51, 14.785], [0.311, 6.075, 20.428], [5.559, 9.575, 20.43], [9.488, 7.785, 18.567], [0.356, 4.323, 22.383], [8.085, 2.573, 20.625], [8.087, 6.073, 20.623], [2.8, 0.787, 17.132], [6.699, 7.794, 18.78], [3.975, 6.25, 16.638], [6.65, 0.869, 18.734], [5.254, 6.146, 18.329], [1.45, 6.19, 16.662], [3.982, 9.602, 16.726], [8.415, 4.323, 22.436], [0.231, 6.187, 18.261], [5.556, 2.574, 20.429], [3.167, 7.824, 22.437], [9.174, 3.117, 17.393], [7.558, 6.009, 12.908], [0.306, 2.572, 20.425], [9.56, 2.572, 22.012], [3.164, 4.324, 22.441], [4.154, 7.876, 18.604], [5.606, 4.322, 22.385], [9.563, 9.572, 22.016], [1.6, 0.819, 18.764], [9.56, 6.072, 22.013], [0.359, 0.824, 22.385], [6.592, 2.673, 14.219], [1.724, 4.323, 20.912], [2.837, 9.574, 20.626], [2.812, 7.91, 17.107], [5.559, 6.072, 20.428], [6.45, 2.738, 16.581], [7.643, 4.276, 14.925], [1.264, 4.356, 18.659], [8.417, 0.825, 22.44], [4.311, 9.573, 22.015], [6.974, 0.823, 20.914], [6.685, 4.313, 18.762], [0.09, 9.521, 18.24], [8.008, 7.841, 17.04], [9.186, 5.828, 16.956], [2.834, 2.574, 20.627], [2.838, 6.072, 20.626], [5.269, 2.561, 18.284], [5.607, 0.825, 22.387], [1.723, 0.822, 20.911], [2.779, 4.307, 16.809], [4.635, 2.436, 13.978], [8.086, 9.574, 20.632], [1.725, 7.823, 20.912], [9.318, 9.375, 16.668], [8.416, 7.82, 22.44], [0.358, 7.824, 22.384], [6.973, 4.323, 20.912], [1.525, 7.798, 18.73], [7.702, 4.363, 16.982], [0.277, 2.459, 18.326], [1.517, 9.578, 16.784], [6.975, 9.26, 13.633], [5.564, 6.157, 14.473], [1.451, 2.522, 16.704], [9.469, 5.799, 14.351], [7.384, 0.988, 14.533], [6.673, 9.395, 16.762], [8.067, 0.843, 16.819], [6.565, 6.111, 16.795], [7.534, 8.329, 11.592]]}, "run_times": ["melt and quench of 2 cells with the learned potential PET-MAD, 64 runs (154 atoms): 1,943 to 4,357 s each on 4 vCPUs (AMD EPYC, Intel Xeon).", "r²SCAN relaxation, 128 runs (154 atoms): 103 to 865 s each on 16 vCPUs (AMD EPYC, Intel Xeon).", "HSE06 single point, 4 runs (154 atoms): 361 to 417 s each on 16 vCPUs (AMD EPYC)."]}